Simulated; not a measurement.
{"material": "amorphous SiO₂/largely crystalline HfO₂ with an oxide layer of 75% V and 25% Sn", "family": "dipole layers between amorphous silica and largely crystalline hafnia", "design": {"dopant": "Sn", "codopant": "V", "share": 75}, "added_cations_1e14_per_cm2": {"Sn": 1.81, "V": 5.44}, "method": "Learned potentials made this structure. NEP89 quenched the two films, and PET-MAD relaxed them, and then, with every mass set to 25 u, melted the middle of the stack at 5000 K, held it at 3200 K for 4.5 ps, cooled it to 1400 K in 9 ps and then to 100 K, and relaxed it. r²SCAN at 500 eV (PAW, Γ point, dipole correction) then relaxed it for up to 12 steps, towards 0.12 eV/Å. Atoms tagged 0 stayed where the potentials put them, and those tagged 2 moved as one body. The undoped stacks' and crystalline oxides' values were calculated beforehand in the DFT code, with the same PAW files. A threshold shift is the vacuum step of a blank, which is the same stack with a layer of HfO₂, less this stack's.", "check_against_measurements": "This method missed its check: for six elements, differences between mean shifts were 0.32 V off, where 0.25 was allowed and predicting no change gives 0.44. That supports a large change's direction, and not its size. The other quantities are unchecked. No measured shift was compared for Sn. No measured shift was compared for V.", "limits": "There is no silicon channel, gate metal or fixed charge, and the layer was put at the interface by hand. The potentials have no explicit long-range electrostatics. PET-MAD's energies favour large dipoles more than r²SCAN's do, so it probably exaggerates differences between layers. The slab's free faces can set its gap. The melt's height is fixed by an assumed volume for each oxide, which the added thickness mostly repeats.", "note": "This is one small glass. Its step scatters from glass to glass by 0.6 to 1.2 V, depending on the layer, so only the mean of many is a prediction. A state's shares are as the DFT code divides it among the atoms, and another division would give other shares.", "zero_of_the_shifts": "The blank only adds HfO₂ to HfO₂, which should shift nothing, yet its vacuum step lies 0.26 ± 0.05 V from that of the stack with no layer, for an unknown cause. So the zero of these shifts is unsure by about that much, and those from the blank were mostly more negative than the measured ones. This layer's mean shift is negative from the blank and positive from the stack with no layer, so the calculation doesn't show which way it moves a threshold.", "threshold_shift_of_all_cells_V": {"mean": -0.144, "standard_error": 0.078, "cells": 119, "mean_from_the_stack_with_no_layer": 0.134}, "r2SCAN": {"vacuum_step_hafnia_less_silica_eV": -1.79, "slab_gap_eV": 2.315, "highest_filled_state_shares": {"Si": 0.0, "O": 0.94, "Hf": 0.03, "V": 0.03, "Sn": 0.0}, "lowest_empty_state_shares": {"Si": 0.0, "O": 0.25, "Hf": 0.01, "V": 0.71, "Sn": 0.03}, "threshold_shift_V": -0.185, "largest_force_left_eV_per_angstrom": 0.071, "dopants": {"Sn": {"effective_coordination_number": 5.33, "oxygen_bond_angstrom": 2.04, "share_of_its_oxygens_on_Si": 0.2, "share_of_its_oxygens_on_Hf": 0.6}, "V": {"effective_coordination_number": 3.92, "oxygen_bond_angstrom": 1.73, "share_of_its_oxygens_on_Si": 0.09, "share_of_its_oxygens_on_Hf": 0.55}}, "Si_O_Si_bridges": 46, "oxygens_on_one_Si": 4, "O_O_bonds": 0}, "structure_from_the_learned_potentials": {"cell_angstrom": [10.5, 10.5, 30.0], "elements": "Si Si O O O Si O Si Si O O Si O O Si O O O O O O Si O O Si Si Si Si O O O Si O O O O Si O Si O O O O O Si O O O Si O O Si O Si O O Si O O O Si O Si O O O O O Si O Si O O O O Hf O Hf O Hf O O Hf O Hf Hf O O Hf O O O Hf O Hf O Hf O O O Hf O Hf O Hf Hf O Hf O O O O O O O O O O O O Hf O O O O Hf Hf O O Hf O O O Hf Hf Hf O Hf O O Hf O O O O O O V O O O O O O Sn V O O O O V Sn V V O O V O O O O", "tags": "011011000100011110110110101111011001110111111100100100111010000011000100212111112222122221121212211111221112212111212121221212121222212221112211111111111111111111111111111", "positions_angstrom": [[5.265, 9.789, 6.279], [7.428, 5.846, 9.24], [1.215, 5.864, 13.509], [4.364, 3.748, 6.684], [8.477, 5.272, 10.343], [1.028, 4.61, 14.47], [2.082, 4.79, 7.334], [4.171, 7.804, 8.292], [0.012, 1.104, 7.006], [3.44, 9.769, 12.026], [4.382, 6.175, 8.012], [0.307, 8.926, 6.014], [2.952, 1.602, 7.489], [9.278, 1.645, 13.067], [9.287, 8.321, 11.435], [2.097, 7.216, 20.947], [6.252, 5.613, 12.12], [5.263, 8.869, 7.656], [8.226, 2.732, 9.459], [9.217, 9.864, 11.897], [6.665, 4.502, 8.804], [3.838, 8.316, 11.424], [1.784, 2.931, 9.22], [0.81, 10.486, 6.118], [10.126, 0.325, 12.8], [8.231, 9.89, 6.251], [1.451, 7.32, 12.892], [6.515, 7.083, 11.582], [7.306, 8.264, 17.089], [1.042, 0.484, 12.066], [0.596, 0.721, 8.504], [6.216, 4.032, 12.322], [9.894, 3.496, 11.41], [3.448, 6.298, 5.643], [4.139, 8.991, 5.353], [7.951, 7.639, 12.034], [2.592, 0.58, 11.649], [7.643, 3.659, 13.024], [2.056, 1.378, 8.822], [2.714, 7.254, 11.877], [9.329, 8.242, 9.828], [6.839, 2.112, 15.622], [6.492, 6.963, 9.942], [4.749, 3.856, 12.981], [9.302, 3.923, 9.964], [3.147, 1.914, 12.333], [1.498, 8.148, 5.223], [10.365, 4.466, 8.811], [9.208, 3.237, 12.886], [6.758, 9.815, 5.592], [2.825, 8.132, 7.434], [6.574, 3.048, 9.454], [8.307, 6.558, 8.104], [2.994, 7.885, 5.826], [3.923, 8.204, 9.817], [2.76, 0.63, 10.035], [3.602, 2.87, 13.539], [8.932, 0.849, 6.643], [0.119, 7.668, 12.041], [9.318, 9.075, 5.325], [3.603, 5.219, 6.904], [0.397, 2.699, 6.895], [4.455, 2.186, 7.29], [5.073, 0.924, 6.453], [6.123, 3.104, 10.993], [2.326, 3.624, 14.236], [5.297, 2.321, 8.689], [10.45, 8.149, 7.433], [1.056, 3.74, 8.004], [5.314, 8.051, 12.026], [9.045, 8.014, 8.262], [8.076, 9.159, 7.684], [2.09, 5.669, 24.717], [1.305, 2.439, 17.561], [9.086, 5.668, 24.714], [7.191, 0.869, 17.259], [10.001, 8.025, 16.021], [3.602, 5.755, 20.664], [1.95, 7.806, 17.25], [7.223, 0.253, 20.599], [9.079, 2.859, 24.773], [2.085, 0.418, 24.723], [0.337, 1.71, 24.351], [0.341, 0.456, 22.768], [5.241, 3.218, 19.49], [9.092, 9.548, 23.254], [9.091, 0.42, 24.725], [0.336, 3.183, 22.965], [3.838, 6.958, 24.349], [9.584, 3.619, 18.257], [6.633, 10.062, 18.801], [5.587, 8.108, 24.776], [7.518, 5.857, 20.691], [5.583, 0.418, 24.71], [2.241, 8.452, 19.262], [7.346, 0.451, 22.767], [2.089, 4.296, 23.246], [9.126, 4.313, 20.968], [1.998, 4.662, 21.176], [0.037, 2.137, 20.264], [2.629, 1.038, 17.672], [5.584, 9.64, 21.155], [9.083, 4.294, 23.248], [7.324, 5.705, 22.767], [0.408, 6.128, 20.646], [4.039, 0.375, 20.646], [5.723, 1.702, 20.765], [5.581, 4.298, 23.25], [2.09, 2.86, 24.774], [9.117, 6.874, 21.066], [2.088, 8.11, 24.775], [2.166, 9.91, 21.085], [3.891, 9.776, 18.887], [7.889, 4.554, 16.293], [7.342, 8.429, 22.964], [5.915, 2.37, 17.802], [5.583, 5.666, 24.728], [9.071, 9.959, 21.026], [3.826, 0.449, 22.762], [4.688, 8.098, 16.541], [5.589, 9.54, 23.246], [5.58, 2.858, 24.774], [1.051, 5.398, 18.74], [3.839, 8.425, 22.956], [7.157, 4.326, 19.168], [3.833, 1.709, 24.343], [2.237, 4.16, 17.584], [3.835, 3.173, 22.949], [5.474, 4.673, 21.084], [7.337, 6.958, 24.351], [0.341, 8.429, 22.954], [0.342, 5.706, 22.762], [7.33, 3.178, 22.955], [0.335, 0.248, 20.527], [0.341, 6.962, 24.345], [2.09, 9.546, 23.248], [3.842, 5.702, 22.765], [5.553, 8.248, 18.505], [8.834, 6.279, 18.15], [3.922, 7.246, 19.269], [7.333, 1.712, 24.345], [9.093, 8.108, 24.777], [8.084, 1.622, 19.291], [3.695, 2.764, 16.918], [4.412, 1.975, 14.632], [5.981, 6.176, 17.453], [10.139, 3.899, 14.035], [7.503, 5.31, 17.619], [5.961, 10.251, 16.143], [3.747, 6.871, 14.639], [10.384, 10.246, 14.317], [3.53, 1.864, 19.464], [2.704, 10.406, 16.078], [5.374, 4.417, 15.462], [2.849, 8.528, 15.601], [4.752, 6.159, 15.807], [1.251, 10.368, 18.781], [1.68, 8.435, 14.027], [6.514, 7.301, 19.925], [0.961, 5.086, 16.061], [6.546, 8.604, 15.67], [0.183, 6.756, 17.438], [9.369, 9.522, 15.498], [5.301, 2.788, 15.925], [3.523, 5.575, 16.762], [3.707, 4.454, 19.11], [9.154, 3.032, 19.648], [6.276, 7.113, 14.9], [9.044, 0.16, 16.726], [0.315, 7.788, 19.248], [7.93, 9.249, 14.632]]}, "structure_after_r2SCAN": {"cell_angstrom": [10.5, 10.5, 30.0], "elements": "Si Si O O O Si O Si Si O O Si O O Si O O O O O O Si O O Si Si Si Si O O O Si O O O O Si O Si O O O O O Si O O O Si O O Si O Si O O Si O O O Si O Si O O O O O Si O Si O O O O Hf O Hf O Hf O O Hf O Hf Hf O O Hf O O O Hf O Hf O Hf O O O Hf O Hf O Hf Hf O Hf O O O O O O O O O O O O Hf O O O O Hf Hf O O Hf O O O Hf Hf Hf O Hf O O Hf O O O O O O V O O O O O O Sn V O O O O V Sn V V O O V O O O O", "tags": "011011000100011110110110101111011001110111111100100100111010000011000100212111112222122221121212211111221112212111212121221212121222212221112211111111111111111111111111111", "positions_angstrom": [[5.265, 9.789, 6.279], [7.465, 5.818, 9.246], [1.368, 5.581, 13.525], [4.364, 3.748, 6.684], [8.505, 5.213, 10.346], [1.162, 4.307, 14.467], [2.082, 4.79, 7.334], [4.171, 7.804, 8.292], [0.012, 1.104, 7.006], [3.452, 9.635, 12.0], [4.382, 6.175, 8.012], [0.307, 8.926, 6.014], [2.952, 1.602, 7.489], [9.35, 1.456, 13.093], [9.376, 8.141, 11.464], [2.295, 6.446, 21.046], [6.291, 5.485, 12.148], [5.263, 8.869, 7.656], [8.235, 2.704, 9.39], [9.32, 9.679, 11.936], [6.665, 4.502, 8.804], [3.886, 8.183, 11.443], [1.787, 2.927, 9.222], [0.81, 10.486, 6.118], [10.21, 0.136, 12.854], [8.231, 9.89, 6.251], [1.555, 7.062, 12.932], [6.566, 6.96, 11.618], [7.538, 7.558, 17.201], [1.117, 0.389, 12.125], [0.596, 0.721, 8.504], [6.301, 3.902, 12.346], [9.897, 3.349, 11.373], [3.448, 6.298, 5.643], [4.139, 8.991, 5.353], [8.024, 7.473, 12.055], [2.637, 0.461, 11.61], [7.726, 3.5, 13.03], [2.056, 1.378, 8.822], [2.794, 7.078, 11.882], [9.386, 8.143, 9.845], [6.894, 1.336, 15.633], [6.528, 6.906, 9.983], [4.881, 3.659, 13.083], [9.315, 3.862, 9.948], [3.268, 1.803, 12.215], [1.498, 8.148, 5.223], [10.365, 4.466, 8.811], [9.279, 3.044, 12.867], [6.758, 9.815, 5.592], [2.825, 8.132, 7.434], [6.591, 3.033, 9.43], [8.307, 6.558, 8.104], [2.994, 7.885, 5.826], [3.961, 8.142, 9.834], [2.743, 0.553, 9.997], [3.731, 2.615, 13.514], [8.932, 0.849, 6.643], [0.196, 7.468, 12.126], [9.318, 9.075, 5.325], [3.603, 5.219, 6.904], [0.397, 2.699, 6.895], [4.455, 2.186, 7.29], [5.073, 0.924, 6.453], [6.179, 3.04, 10.98], [2.45, 3.307, 14.264], [5.297, 2.321, 8.689], [10.45, 8.149, 7.433], [1.056, 3.74, 8.004], [5.356, 7.923, 12.076], [9.045, 8.014, 8.262], [8.076, 9.159, 7.684], [2.28, 4.878, 24.814], [1.502, 1.797, 17.639], [9.276, 4.878, 24.811], [7.314, 0.169, 17.311], [10.348, 7.6, 16.153], [3.793, 4.975, 20.749], [2.204, 7.141, 17.356], [7.417, -0.506, 20.674], [9.269, 2.068, 24.87], [2.275, -0.373, 24.82], [0.527, 0.919, 24.448], [0.531, -0.334, 22.865], [5.438, 2.464, 19.568], [9.283, 8.757, 23.351], [9.281, -0.371, 24.822], [0.526, 2.392, 23.062], [4.028, 6.168, 24.447], [9.81, 2.908, 18.397], [6.806, 9.342, 18.87], [5.778, 7.318, 24.874], [7.698, 5.068, 20.794], [5.774, -0.373, 24.807], [2.476, 7.708, 19.383], [7.536, -0.34, 22.864], [2.279, 3.505, 23.343], [9.289, 3.502, 21.092], [2.188, 3.883, 21.26], [0.241, 1.343, 20.384], [2.797, 0.372, 17.807], [5.785, 8.875, 21.247], [9.273, 3.503, 23.345], [7.514, 4.914, 22.864], [0.618, 5.371, 20.727], [4.244, -0.38, 20.75], [5.92, 0.943, 20.848], [5.771, 3.507, 23.347], [2.28, 2.07, 24.871], [9.314, 6.066, 21.123], [2.278, 7.32, 24.872], [2.363, 9.131, 21.184], [4.115, 9.013, 19.019], [8.079, 3.706, 16.402], [7.532, 7.638, 23.062], [6.098, 1.672, 17.87], [5.773, 4.876, 24.825], [9.249, 9.187, 21.124], [4.016, -0.342, 22.859], [4.92, 7.372, 16.659], [5.779, 8.749, 23.343], [5.771, 2.068, 24.871], [1.264, 4.735, 18.796], [4.029, 7.634, 23.054], [7.364, 3.615, 19.242], [4.023, 0.918, 24.44], [2.42, 3.521, 17.621], [4.025, 2.382, 23.046], [5.658, 3.898, 21.172], [7.527, 6.167, 24.448], [0.531, 7.638, 23.052], [0.532, 4.915, 22.86], [7.521, 2.388, 23.052], [0.522, -0.548, 20.627], [0.531, 6.171, 24.442], [2.28, 8.756, 23.345], [4.032, 4.911, 22.863], [5.762, 7.502, 18.608], [9.072, 5.576, 18.052], [4.145, 6.483, 19.389], [7.524, 0.921, 24.443], [9.283, 7.318, 24.874], [8.264, 0.896, 19.385], [3.879, 2.06, 16.951], [4.476, 1.57, 14.512], [6.201, 5.446, 17.499], [10.249, 3.678, 13.999], [7.722, 4.562, 17.672], [6.153, 9.492, 16.176], [3.943, 6.276, 14.742], [10.49, 9.959, 14.328], [3.738, 1.117, 19.563], [3.04, 9.751, 16.233], [5.621, 3.75, 15.556], [3.084, 7.891, 15.707], [4.979, 5.5, 15.875], [1.473, 9.653, 18.883], [1.885, 8.063, 14.153], [6.755, 6.524, 19.988], [1.112, 4.638, 16.099], [6.827, 7.894, 15.766], [0.405, 6.163, 17.493], [9.654, 9.035, 15.539], [5.404, 2.114, 15.916], [3.746, 4.854, 16.79], [3.889, 3.696, 19.167], [9.374, 2.255, 19.759], [6.514, 6.412, 14.974], [9.205, -0.396, 16.785], [0.517, 7.097, 19.356], [8.234, 8.554, 14.751]]}, "run_times": ["melt and quench of 2 cells with the learned potential PET-MAD, 64 runs (171 atoms): 2,137 to 6,844 s each on 4 vCPUs (AMD EPYC, Intel Xeon).", "r²SCAN relaxation, 128 runs (171 atoms): 112 to 1,856 s each on 16 vCPUs (AMD EPYC, Intel Xeon).", "HSE06 single point, 4 runs (171 atoms): 634 to 1,281 s each on 16 vCPUs (AMD EPYC, Intel Xeon)."]}